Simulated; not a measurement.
{"formula": "Sc(TeO3)F", "space_group": "Pnna", "property": "infrared spectrum", "method": {"name": "r²SCAN, from the harmonic vibrations at Γ and the Born charges", "program": "dft", "known_error": "In our tests of r²SCAN on 200 measured infrared and Raman lines of 41 crystals, half of the frequencies were within 1.6% and nine in ten within 7%, soft ones worst, but no intensity was compared with a measurement."}, "notes": ["By symmetry, the optical modes are 17Ag + 18B1g + 19B2g + 18B3g, seen in Raman spectra alone; 17B1u + 18B2u + 17B3u, seen in infrared spectra alone; and 17Au, seen in neither.", "Only a few kinds of bond are examined in naming a mode's motion, so it may also stretch others.", "The lines are at their harmonic, transverse frequencies. Stability away from Γ wasn't calculated. Intensities are areas, averaged over directions and for a mole of the formula as it's written. A relative one has the largest as 100, and is null where symmetry forbids the line. Brackets give the direction of the field that is absorbed. Only the main shares of the kinetic energy are given.", "The values leave out spin–orbit coupling.", "The remaining notes are on the crystal's structure and ground state.", "The gap in r²SCAN is typically 20 to 30% too narrow, by our tests."], "caution": "Some of these results are doubtful; see the notes after them.", "structure": {"cell": {"a": 5.796, "b": 22.125, "c": 5.538}, "sites": [["Sc", "4c", 0.25, 0, 0.1776], ["Sc", "4d", 0.072, 0.25, 0.25], ["Te", "8e", 0.2067, 0.6076, 0.8046], ["O", "8e", 0.0455, 0.1606, 0.3508], ["O", "8e", 0.0561, 0.5505, 0.5948], ["O", "8e", 0.1367, 0.5608, 0.0749], ["F", "8e", 0.1849, 0.7315, 0.5019]], "relaxed_in": "r²SCAN", "starting_structure": "a measured one from the Crystallography Open Database"}, "values": {"infrared_active_lines": 52, "strongest_line_cm-1": 409, "its_intensity_km_per_mol": 835, "total_intensity_km_per_mol": 5186, "highest_polar_longitudinal_frequency_cm-1": 839, "lines": [{"frequency_cm-1": 17, "symmetry": "B2u (∥ b)", "relative_intensity": 0, "raman_active": false, "kinetic_energy": "F 54%, Te 29%"}, {"frequency_cm-1": 32, "symmetry": "B1g", "relative_intensity": null, "raman_active": true, "kinetic_energy": "F 96%"}, {"frequency_cm-1": 38, "symmetry": "Au", "relative_intensity": null, "raman_active": false, "kinetic_energy": "Te 66%, O 21%"}, {"frequency_cm-1": 49, "symmetry": "B2u (∥ b)", "relative_intensity": 0, "raman_active": false, "kinetic_energy": "F 45%, Te 33%"}, {"frequency_cm-1": 53, "symmetry": "Ag", "relative_intensity": null, "raman_active": true, "kinetic_energy": "Te 36%, F 26%, Sc 26%"}, {"frequency_cm-1": 58, "symmetry": "B3u (∥ a)", "relative_intensity": 0, "raman_active": false, "kinetic_energy": "Te 48%, Sc 24%, F 15%"}, {"frequency_cm-1": 60, "symmetry": "B2g", "relative_intensity": null, "raman_active": true, "kinetic_energy": "F 46%, Sc 40%"}, {"frequency_cm-1": 71, "symmetry": "B1u (∥ c)", "relative_intensity": 0, "raman_active": false, "kinetic_energy": "F 42%, Sc 35%, Te 16%"}, {"frequency_cm-1": 86, "symmetry": "B1g", "relative_intensity": null, "raman_active": true, "kinetic_energy": "Te 69%"}, {"frequency_cm-1": 88, "symmetry": "B2g", "relative_intensity": null, "raman_active": true, "kinetic_energy": "Te 61%, O 31%"}, {"frequency_cm-1": 89, "symmetry": "B3g", "relative_intensity": null, "raman_active": true, "kinetic_energy": "Te 66%, O 33%"}, {"frequency_cm-1": 99, "symmetry": "Ag", "relative_intensity": null, "raman_active": true, "kinetic_energy": "Te 44%, F 26%, O 17%"}, {"frequency_cm-1": 99, "symmetry": "B3u (∥ a)", "relative_intensity": 0, "raman_active": false, "kinetic_energy": "O 32%, Te 29%, F 21%"}, {"frequency_cm-1": 100, "symmetry": "B1g", "relative_intensity": null, "raman_active": true, "kinetic_energy": "Te 51%, O 24%, F 16%"}, {"frequency_cm-1": 105, "symmetry": "Ag", "relative_intensity": null, "raman_active": true, "kinetic_energy": "Te 66%, O 17%"}, {"frequency_cm-1": 105, "symmetry": "B2g", "relative_intensity": null, "raman_active": true, "kinetic_energy": "Te 61%, O 19%"}, {"frequency_cm-1": 105, "symmetry": "B2u (∥ b)", "relative_intensity": 0, "raman_active": false, "kinetic_energy": "Te 57%, O 40%"}, {"frequency_cm-1": 107, "symmetry": "B1g", "relative_intensity": null, "raman_active": true, "kinetic_energy": "Te 58%, O 21%"}, {"frequency_cm-1": 108, "symmetry": "B1u (∥ c)", "relative_intensity": 0, "raman_active": false, "kinetic_energy": "Te 66%, F 17%"}, {"frequency_cm-1": 108, "symmetry": "B3u (∥ a)", "relative_intensity": 2, "raman_active": false, "kinetic_energy": "Te 45%, O 26%, F 23%"}, {"frequency_cm-1": 127, "symmetry": "Au", "relative_intensity": null, "raman_active": false, "kinetic_energy": "Te 78%, O 17%"}, {"frequency_cm-1": 127, "symmetry": "B3g", "relative_intensity": null, "raman_active": true, "kinetic_energy": "Te 61%, O 24%"}, {"frequency_cm-1": 128, "symmetry": "B2g", "relative_intensity": null, "raman_active": true, "kinetic_energy": "Te 61%, O 21%"}, {"frequency_cm-1": 129, "symmetry": "B2u (∥ b)", "relative_intensity": 10, "raman_active": false, "kinetic_energy": "F 47%, O 25%"}, {"frequency_cm-1": 132, "symmetry": "B3g", "relative_intensity": null, "raman_active": true, "kinetic_energy": "Te 75%, O 15%"}, {"frequency_cm-1": 135, "symmetry": "B2g", "relative_intensity": null, "raman_active": true, "kinetic_energy": "O 47%, Te 35%"}, {"frequency_cm-1": 138, "symmetry": "B3u (∥ a)", "relative_intensity": 0, "raman_active": false, "kinetic_energy": "O 45%, F 42%"}, {"frequency_cm-1": 139, "symmetry": "B1u (∥ c)", "relative_intensity": 0, "raman_active": false, "kinetic_energy": "Te 43%, O 31%, F 24%"}, {"frequency_cm-1": 141, "symmetry": "Ag", "relative_intensity": null, "raman_active": true, "kinetic_energy": "O 35%, F 35%, Te 29%"}, {"frequency_cm-1": 145, "symmetry": "B3g", "relative_intensity": null, "raman_active": true, "kinetic_energy": "O 50%, Te 38%"}, {"frequency_cm-1": 152, "symmetry": "Au", "relative_intensity": null, "raman_active": false, "kinetic_energy": "Te 79%, O 17%"}, {"frequency_cm-1": 154, "symmetry": "B1u (∥ c)", "relative_intensity": 0, "raman_active": false, "kinetic_energy": "O 43%, Te 38%"}, {"frequency_cm-1": 155, "symmetry": "Ag", "relative_intensity": null, "raman_active": true, "kinetic_energy": "Te 39%, O 31%, F 28%"}, {"frequency_cm-1": 157, "symmetry": "Au", "relative_intensity": null, "raman_active": false, "kinetic_energy": "F 56%, O 37%"}, {"frequency_cm-1": 166, "symmetry": "B1g", "relative_intensity": null, "raman_active": true, "kinetic_energy": "Te 43%, F 32%, O 17%"}, {"frequency_cm-1": 166, "symmetry": "B2g", "relative_intensity": null, "raman_active": true, "kinetic_energy": "F 56%, Sc 20%, O 17%"}, {"frequency_cm-1": 173, "symmetry": "B1u (∥ c)", "relative_intensity": 2, "raman_active": false, "kinetic_energy": "F 58%, Sc 28%"}, {"frequency_cm-1": 174, "symmetry": "B3u (∥ a)", "relative_intensity": 7, "raman_active": false, "kinetic_energy": "O 71%, Te 15%"}, {"frequency_cm-1": 174, "symmetry": "B3g", "relative_intensity": null, "raman_active": true, "kinetic_energy": "F 71%"}, {"frequency_cm-1": 174, "symmetry": "B2u (∥ b)", "relative_intensity": 0, "raman_active": false, "kinetic_energy": "O 65%, Te 28%"}, {"frequency_cm-1": 179, "symmetry": "B2u (∥ b)", "relative_intensity": 0, "raman_active": false, "kinetic_energy": "Sc 41%, O 38%"}, {"frequency_cm-1": 183, "symmetry": "B3u (∥ a)", "relative_intensity": 6, "raman_active": false, "kinetic_energy": "Sc 34%, F 29%, O 27%"}, {"frequency_cm-1": 185, "symmetry": "B2g", "relative_intensity": null, "raman_active": true, "kinetic_energy": "F 37%, Sc 34%, O 21%"}, {"frequency_cm-1": 193, "symmetry": "Ag", "relative_intensity": null, "raman_active": true, "kinetic_energy": "F 43%, Sc 39%"}, {"frequency_cm-1": 195, "symmetry": "B3u (∥ a)", "relative_intensity": 2, "raman_active": false, "kinetic_energy": "Sc 45%, F 30%, Te 18%"}, {"frequency_cm-1": 195, "symmetry": "Au", "relative_intensity": null, "raman_active": false, "kinetic_energy": "O 59%, F 34%"}, {"frequency_cm-1": 197, "symmetry": "B1g", "relative_intensity": null, "raman_active": true, "kinetic_energy": "O 93%"}, {"frequency_cm-1": 199, "symmetry": "B2u (∥ b)", "relative_intensity": 2, "raman_active": false, "kinetic_energy": "O 84%"}, {"frequency_cm-1": 211, "symmetry": "B1u (∥ c)", "relative_intensity": 0, "raman_active": false, "kinetic_energy": "O 47%, F 24%, Sc 22%"}, {"frequency_cm-1": 219, "symmetry": "Ag", "relative_intensity": null, "raman_active": true, "kinetic_energy": "O 69%, Te 24%"}, {"frequency_cm-1": 221, "symmetry": "B1g", "relative_intensity": null, "raman_active": true, "kinetic_energy": "O 73%, Te 24%"}, {"frequency_cm-1": 228, "symmetry": "B3g", "relative_intensity": null, "raman_active": true, "kinetic_energy": "O 59%, Sc 25%"}, {"frequency_cm-1": 230, "symmetry": "B2g", "relative_intensity": null, "raman_active": true, "kinetic_energy": "O 56%, Sc 27%"}, {"frequency_cm-1": 231, "symmetry": "B3g", "relative_intensity": null, "raman_active": true, "kinetic_energy": "F 64%, Sc 20%"}, {"frequency_cm-1": 234, "symmetry": "Au", "relative_intensity": null, "raman_active": false, "kinetic_energy": "F 94%"}, {"frequency_cm-1": 237, "symmetry": "Ag", "relative_intensity": null, "raman_active": true, "kinetic_energy": "O 54%, Sc 25%, F 17%"}, {"frequency_cm-1": 245, "symmetry": "B3u (∥ a)", "relative_intensity": 2, "raman_active": false, "kinetic_energy": "O 49%, F 41%"}, {"frequency_cm-1": 246, "symmetry": "B2g", "relative_intensity": null, "raman_active": true, "kinetic_energy": "Sc 61%, O 27%"}, {"frequency_cm-1": 248, "symmetry": "B3g", "relative_intensity": null, "raman_active": true, "kinetic_energy": "O 41%, Sc 31%, F 28%"}, {"frequency_cm-1": 251, "symmetry": "B1u (∥ c)", "relative_intensity": 2, "raman_active": false, "kinetic_energy": "O 45%, Sc 31%"}, {"frequency_cm-1": 255, "symmetry": "Au", "relative_intensity": null, "raman_active": false, "kinetic_energy": "Sc 53%, O 36%"}, {"frequency_cm-1": 255, "symmetry": "B1g", "relative_intensity": null, "raman_active": true, "kinetic_energy": "O 59%, Sc 40%"}, {"frequency_cm-1": 259, "symmetry": "B1u (∥ c)", "relative_intensity": 12, "raman_active": false, "kinetic_energy": "Sc 63%, O 20%"}, {"frequency_cm-1": 268, "symmetry": "B2g", "relative_intensity": null, "raman_active": true, "kinetic_energy": "Sc 47%, O 30%, F 18%"}, {"frequency_cm-1": 271, "symmetry": "B2u (∥ b)", "relative_intensity": 30, "raman_active": false, "kinetic_energy": "O 48%, Sc 44%"}, {"frequency_cm-1": 273, "symmetry": "Ag", "relative_intensity": null, "raman_active": true, "kinetic_energy": "O 53%, F 29%, Sc 18%"}, {"frequency_cm-1": 274, "symmetry": "B1u (∥ c)", "relative_intensity": 47, "raman_active": false, "kinetic_energy": "O 66%, Sc 20%"}, {"frequency_cm-1": 275, "symmetry": "Au", "relative_intensity": null, "raman_active": false, "kinetic_energy": "O 73%"}, {"frequency_cm-1": 283, "symmetry": "B3g", "relative_intensity": null, "raman_active": true, "kinetic_energy": "O 82%, Sc 16%"}, {"frequency_cm-1": 285, "symmetry": "B2g", "relative_intensity": null, "raman_active": true, "kinetic_energy": "O 87%"}, {"frequency_cm-1": 285, "symmetry": "B3u (∥ a)", "relative_intensity": 6, "raman_active": false, "kinetic_energy": "O 47%, Sc 36%"}, {"frequency_cm-1": 290, "symmetry": "B1g", "relative_intensity": null, "raman_active": true, "kinetic_energy": "O 51%, Sc 29%, F 19%"}, {"frequency_cm-1": 291, "symmetry": "B2u (∥ b)", "relative_intensity": 8, "raman_active": false, "kinetic_energy": "Sc 47%, O 32%, F 17%"}, {"frequency_cm-1": 299, "symmetry": "B2u (∥ b)", "relative_intensity": 7, "raman_active": false, "kinetic_energy": "O 82%"}, {"frequency_cm-1": 310, "symmetry": "B3u (∥ a)", "relative_intensity": 3, "raman_active": false, "kinetic_energy": "O 80%"}, {"frequency_cm-1": 321, "symmetry": "Au", "relative_intensity": null, "raman_active": false, "kinetic_energy": "O 95%"}, {"frequency_cm-1": 321, "symmetry": "B1u (∥ c)", "relative_intensity": 0, "raman_active": false, "kinetic_energy": "O 95%"}, {"frequency_cm-1": 324, "symmetry": "B3g", "relative_intensity": null, "raman_active": true, "kinetic_energy": "O 51%, Sc 34%"}, {"frequency_cm-1": 331, "symmetry": "B2g", "relative_intensity": null, "raman_active": true, "kinetic_energy": "Sc 56%, O 33%"}, {"frequency_cm-1": 332, "symmetry": "Ag", "relative_intensity": null, "raman_active": true, "kinetic_energy": "O 93%"}, {"frequency_cm-1": 335, "symmetry": "Au", "relative_intensity": null, "raman_active": false, "kinetic_energy": "O 80%"}, {"frequency_cm-1": 349, "symmetry": "B1g", "relative_intensity": null, "raman_active": true, "kinetic_energy": "O 69%, Sc 25%"}, {"frequency_cm-1": 357, "symmetry": "B1g", "relative_intensity": null, "raman_active": true, "kinetic_energy": "O 52%, Sc 37%"}, {"frequency_cm-1": 359, "symmetry": "Ag", "relative_intensity": null, "raman_active": true, "kinetic_energy": "O 48%, Sc 39%"}, {"frequency_cm-1": 359, "symmetry": "B3g", "relative_intensity": null, "raman_active": true, "kinetic_energy": "O 49%, Sc 43%"}, {"frequency_cm-1": 361, "symmetry": "B2u (∥ b)", "relative_intensity": 65, "raman_active": false, "kinetic_energy": "Sc 69%, O 22%"}, {"frequency_cm-1": 368, "symmetry": "B1u (∥ c)", "relative_intensity": 0, "raman_active": false, "kinetic_energy": "O 59%, Sc 30%"}, {"frequency_cm-1": 371, "symmetry": "B2g", "relative_intensity": null, "raman_active": true, "kinetic_energy": "O 59%, Sc 35%"}, {"frequency_cm-1": 380, "symmetry": "B3g", "relative_intensity": null, "raman_active": true, "kinetic_energy": "O 92%"}, {"frequency_cm-1": 384, "symmetry": "B2u (∥ b)", "relative_intensity": 0, "raman_active": false, "kinetic_energy": "Sc 59%, F 28%"}, {"frequency_cm-1": 386, "symmetry": "B3g", "relative_intensity": null, "raman_active": true, "kinetic_energy": "Sc 91%"}, {"frequency_cm-1": 386, "symmetry": "Au", "relative_intensity": null, "raman_active": false, "kinetic_energy": "Sc 91%"}, {"frequency_cm-1": 386, "symmetry": "B1g", "relative_intensity": null, "raman_active": true, "kinetic_energy": "Sc 53%, F 30%"}, {"frequency_cm-1": 388, "symmetry": "B2g", "relative_intensity": null, "raman_active": true, "kinetic_energy": "O 78%, Sc 17%"}, {"frequency_cm-1": 390, "symmetry": "B3u (∥ a)", "relative_intensity": 5, "raman_active": false, "kinetic_energy": "O 67%, Sc 18%"}, {"frequency_cm-1": 403, "symmetry": "Ag", "relative_intensity": null, "raman_active": true, "kinetic_energy": "O 72%"}, {"frequency_cm-1": 409, "symmetry": "B3u (∥ a)", "relative_intensity": 100, "raman_active": false, "kinetic_energy": "O 62%, Sc 21%"}, {"frequency_cm-1": 413, "symmetry": "B2u (∥ b)", "relative_intensity": 6, "raman_active": false, "kinetic_energy": "O 81%"}, {"frequency_cm-1": 413, "symmetry": "Au", "relative_intensity": null, "raman_active": false, "kinetic_energy": "O 80%"}, {"frequency_cm-1": 422, "symmetry": "B1u (∥ c)", "relative_intensity": 0, "raman_active": false, "kinetic_energy": "O 70%, Sc 18%"}, {"frequency_cm-1": 424, "symmetry": "B1g", "relative_intensity": null, "raman_active": true, "kinetic_energy": "O 93%"}, {"frequency_cm-1": 424, "symmetry": "Ag", "relative_intensity": null, "raman_active": true, "kinetic_energy": "O 93%"}, {"frequency_cm-1": 435, "symmetry": "B3u (∥ a)", "relative_intensity": 0, "raman_active": false, "kinetic_energy": "O 65%, Sc 33%"}, {"frequency_cm-1": 444, "symmetry": "B2g", "relative_intensity": null, "raman_active": true, "kinetic_energy": "F 79%, Sc 17%"}, {"frequency_cm-1": 446, "symmetry": "B1u (∥ c)", "relative_intensity": 24, "raman_active": false, "kinetic_energy": "F 73%, Sc 16%"}, {"frequency_cm-1": 449, "symmetry": "B2u (∥ b)", "relative_intensity": 0, "raman_active": false, "kinetic_energy": "F 79%, Sc 18%"}, {"frequency_cm-1": 449, "symmetry": "B1g", "relative_intensity": null, "raman_active": true, "kinetic_energy": "F 81%, Sc 16%"}, {"frequency_cm-1": 450, "symmetry": "B3u (∥ a)", "relative_intensity": 5, "raman_active": false, "kinetic_energy": "F 65%, O 18%, Sc 15%"}, {"frequency_cm-1": 451, "symmetry": "Ag", "relative_intensity": null, "raman_active": true, "kinetic_energy": "F 65%, O 19%"}, {"frequency_cm-1": 459, "symmetry": "B2u (∥ b)", "relative_intensity": 13, "raman_active": false, "kinetic_energy": "O 60%, Sc 32%"}, {"frequency_cm-1": 477, "symmetry": "B3g", "relative_intensity": null, "raman_active": true, "kinetic_energy": "O 80%"}, {"frequency_cm-1": 483, "symmetry": "Au", "relative_intensity": null, "raman_active": false, "kinetic_energy": "O 87%"}, {"frequency_cm-1": 489, "symmetry": "B2g", "relative_intensity": null, "raman_active": true, "kinetic_energy": "O 82%"}, {"frequency_cm-1": 489, "symmetry": "B1u (∥ c)", "relative_intensity": 53, "raman_active": false, "kinetic_energy": "O 89%"}, {"frequency_cm-1": 494, "symmetry": "B1g", "relative_intensity": null, "raman_active": true, "kinetic_energy": "O 46%, Sc 41%"}, {"frequency_cm-1": 533, "symmetry": "Au", "relative_intensity": null, "raman_active": false, "kinetic_energy": "F 63%, O 32%"}, {"frequency_cm-1": 541, "symmetry": "B3g", "relative_intensity": null, "raman_active": true, "kinetic_energy": "F 71%, O 25%"}, {"frequency_cm-1": 578, "symmetry": "B1u (∥ c)", "relative_intensity": 21, "raman_active": false, "kinetic_energy": "O 93%", "motion": "stretches Te–O"}, {"frequency_cm-1": 593, "symmetry": "B2u (∥ b)", "relative_intensity": 23, "raman_active": false, "kinetic_energy": "O 85%", "motion": "stretches Te–O"}, {"frequency_cm-1": 603, "symmetry": "Au", "relative_intensity": null, "raman_active": false, "kinetic_energy": "O 82%", "motion": "stretches Te–O"}, {"frequency_cm-1": 606, "symmetry": "B3u (∥ a)", "relative_intensity": 11, "raman_active": false, "kinetic_energy": "O 90%", "motion": "stretches Te–O"}, {"frequency_cm-1": 627, "symmetry": "B2g", "relative_intensity": null, "raman_active": true, "kinetic_energy": "O 92%", "motion": "stretches Te–O"}, {"frequency_cm-1": 653, "symmetry": "Ag", "relative_intensity": null, "raman_active": true, "kinetic_energy": "O 93%", "motion": "stretches Te–O"}, {"frequency_cm-1": 653, "symmetry": "B1g", "relative_intensity": null, "raman_active": true, "kinetic_energy": "O 93%", "motion": "stretches Te–O"}, {"frequency_cm-1": 654, "symmetry": "B3g", "relative_intensity": null, "raman_active": true, "kinetic_energy": "O 94%", "motion": "stretches Te–O"}, {"frequency_cm-1": 655, "symmetry": "B2u (∥ b)", "relative_intensity": 76, "raman_active": false, "kinetic_energy": "O 91%", "motion": "stretches Te–O"}, {"frequency_cm-1": 660, "symmetry": "B2g", "relative_intensity": null, "raman_active": true, "kinetic_energy": "O 94%", "motion": "stretches Te–O"}, {"frequency_cm-1": 663, "symmetry": "B1u (∥ c)", "relative_intensity": 19, "raman_active": false, "kinetic_energy": "O 93%", "motion": "stretches Te–O"}, {"frequency_cm-1": 697, "symmetry": "B3g", "relative_intensity": null, "raman_active": true, "kinetic_energy": "O 83%", "motion": "stretches Te–O"}, {"frequency_cm-1": 714, "symmetry": "Au", "relative_intensity": null, "raman_active": false, "kinetic_energy": "O 85%", "motion": "stretches Te–O"}, {"frequency_cm-1": 755, "symmetry": "B3u (∥ a)", "relative_intensity": 15, "raman_active": false, "kinetic_energy": "O 93%", "motion": "stretches Te–O"}, {"frequency_cm-1": 755, "symmetry": "Ag", "relative_intensity": null, "raman_active": true, "kinetic_energy": "O 93%", "motion": "stretches Te–O"}, {"frequency_cm-1": 766, "symmetry": "B1g", "relative_intensity": null, "raman_active": true, "kinetic_energy": "O 85%", "motion": "stretches Te–O"}, {"frequency_cm-1": 774, "symmetry": "B2g", "relative_intensity": null, "raman_active": true, "kinetic_energy": "O 93%", "motion": "stretches Te–O"}, {"frequency_cm-1": 780, "symmetry": "B3g", "relative_intensity": null, "raman_active": true, "kinetic_energy": "O 93%", "motion": "stretches Te–O"}, {"frequency_cm-1": 797, "symmetry": "B1u (∥ c)", "relative_intensity": 26, "raman_active": false, "kinetic_energy": "O 94%", "motion": "stretches Te–O"}, {"frequency_cm-1": 799, "symmetry": "Au", "relative_intensity": null, "raman_active": false, "kinetic_energy": "O 94%", "motion": "stretches Te–O"}, {"frequency_cm-1": 809, "symmetry": "B2u (∥ b)", "relative_intensity": 6, "raman_active": false, "kinetic_energy": "O 89%", "motion": "stretches Te–O"}, {"frequency_cm-1": 822, "symmetry": "B1g", "relative_intensity": null, "raman_active": true, "kinetic_energy": "O 93%", "motion": "stretches Te–O"}, {"frequency_cm-1": 822, "symmetry": "Ag", "relative_intensity": null, "raman_active": true, "kinetic_energy": "O 93%", "motion": "stretches Te–O"}, {"frequency_cm-1": 829, "symmetry": "B3u (∥ a)", "relative_intensity": 0, "raman_active": false, "kinetic_energy": "O 88%", "motion": "stretches Te–O"}]}, "ground_state": {"method": "r²SCAN", "program": "dft", "energy_above_hull_meV_per_atom": 0, "magnetic_order": "none"}, "notes_on_the_results": {"notes": ["The Born charges, as means over directions and each element's atoms, are 4.23 for Sc, 3.74 for Te, −2.18 for O and −1.44 for F. A line's dipole needn't follow from the mean Born charges, since their principal values run from 3.60 to 5.96 for Sc, from 2.80 to 4.66 for Te, from −3.63 to −0.88 for O and from −2.44 to −0.69 for F.", "The lowest vibration at Γ, at 17 cm⁻¹, is too near zero to tell whether the crystal would distort."]}, "run_times": {"this_property": ["r²SCAN DFPT Γ-point phonons, permittivity and Born charges with their ground state (48 atoms, 18 k-points, further k-points of its own for the field's response): 3.6 min on 16 vCPUs (AMD EPYC)."]}}